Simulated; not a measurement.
{"step": "SiI3OC(CH3)(CHC(CH3)(O))* → SiI2OC(CH3)(CHC(CH3)(O))* + I*", "face": "CoSi(100)", "about": "Part of a network of reactions for the thermal atomic layer deposition of CoSi on itself. The slab was cut from the crystal at rev-vdW-DF2's lattice (a = 4.419 Å), and is 7.5 Å thick, with its lowest 50% of atoms held and Co and Si outermost. In rev-vdW-DF2 it had the lowest surface energy, by only 1 to 3%, of 29 endings of 6 low-index faces that aren't polar, each in its smallest cell, at chemical potentials midway between those of the film's equilibria with its two neighbouring solids. In rev-vdW-DF2's tests of this slab with Cl, CO and an adatom, a finer k-mesh than the energies' moved an energy of adsorption by up to 0.008 eV (0.5%), a wider cell (where the site was the same) by 0.005 eV (0.3%), and more held layers by 0.01 eV (0.7%), where the percentages are of those energies' mean size. The clean slab has no moment in rev-vdW-DF2, but r²SCAN+rVV10 has a magnetic state that is 20 meV an atom lower, which isn't used.", "method": "Plane-wave PAW DFT in our DFT code. rev-vdW-DF2 made the structures and vibrations, from starts that learned potentials proposed, and r²SCAN+rVV10, optB88-vdW and RPBE are single points on those structures. optB88-vdW is close kin to rev-vdW-DF2, so their agreement shows little, and RPBE has no dispersion, so it binds large fragments too weakly. A star marks what is adsorbed. Each fragment is alone in its cell on a clean face, where a film that grows is crowded and rough. Energies are electronic, with no zero-point energy unless they say so. The slab is Co64Si64, with its lowest 64 atoms held, in a cell of 1.56 nm² by 27.5 Å, with a dipole correction. Its k-mesh is 2×2 shifted for structures and 2×2 shifted for energies, which are extrapolated from a Gaussian smearing of 0.2 eV. Each energy had a search for lower electronic states. rev-vdW-DF2's also tested for a magnet, and the other methods have spin only where it found one. Wavenumbers are with the slab held still, so by the reduced mass the stretch of a bond to one of its atoms is too low, by up to about half where that atom is much the lighter. Reactants and products are each at their lowest found, and apart, from runs that aren't among those timed here. For a metal complex that any cycle doses, a whole silane, H2, O2, O3 and N2O, that is only among the forms in which it lands from the gas. Free molecules and solids were relaxed in rev-vdW-DF2 too, in cells and meshes of their own, and each method has one cutoff for them and the slab. Atoms count as bonded within 1.22 times the sum of their covalent radii plus 0.1 Å, and hollows of different stacking aren't told apart.", "search": "The learned potential PET-MAD began 18 scans and 40 guesses with the bonds half made, and refined the lowest, which it also tried at 24 other places. Another learned potential climbed from 32 copies of the lowest tops. DFT tried 3 of the lowest paths, and a lower one may exist. Moves between sites and conformers are taken to be faster than the step. One calculator jumped between all these structures, which is the likely cause of any warning on its trajectory's energy.", "known_errors": ["Against 15 barriers of small molecules on Ru, Rh, Ir and NiAl, derived from measurements (three are those of functionals that match molecular beams, one of them RPBE), the mean absolute error was 0.41 eV (46% of the mean size) in rev-vdW-DF2, 0.50 (55%) in r²SCAN+rVV10, 0.35 (39%) in optB88-vdW and 0.16 (18%) in RPBE. On average rev-vdW-DF2 put the 7 from the gas 0.56 eV (77%) too low, the 5 splittings on the surface 0.29 eV (31%) too low and the 3 recombinations 0.28 eV (22%) too high. In rev-vdW-DF2, 29 differences between them of over 0.2 eV (0.87 on average) were 58% off, and 86% had the right sign. So rev-vdW-DF2 missed our pass mark (0.2 eV and 25%, with differences under 50% off and 85% right in sign). RPBE met it. Trends between faces are barely tested. No measured case had a halogen, a precursor or a large ligand, or was on Mo or a silicide.", "A random 162 steps were searched again on PET-MAD alone, about three times as hard and from another seed. In rev-vdW-DF2 its top was over 0.1 eV lower (about 14% of a typical barrier) in 24, and that much higher in 11. Only 10 of the lower ones were converged saddles that lead to the products, and those were at most 0.5 eV lower.", "As a test of the program alone, VASP made r²SCAN+rVV10 single points on the same structures for 1099 steps of smaller fragments without spin. Its barriers differed from our DFT code's by a mean 0.004 eV (0.6% of their mean size), and by at most 0.03."], "outcome": "The top is a saddle that was converged on DFT's forces, with a negative curvature along its mode. DFT relaxations from its two sides gave the structures before and after it. Those could stop at 0.05 eV/Å, so either may be a shelf and no true minimum.", "top_above_the_reactants_eV": {"rev-vdW-DF2": 0.25, "r²SCAN+rVV10": 0.33, "optB88-vdW": 0.24, "RPBE": 0.13, "range": "0.20 eV, 84% of their mean size (0.09 eV without RPBE)"}, "top_above_the_free_molecule_eV": {"rev-vdW-DF2": -2.52, "r²SCAN+rVV10": -2.67, "optB88-vdW": -2.59, "RPBE": -0.2, "range": "2.47 eV, 124% of their mean size (0.15 eV without RPBE)", "signs": "agree"}, "reaction_energy_eV": {"rev-vdW-DF2": -1.61, "r²SCAN+rVV10": -1.71, "optB88-vdW": -1.55, "RPBE": -1.59, "range": "0.16 eV, 10% of their mean size (0.16 eV without RPBE)", "signs": "agree"}, "rates": {"about": "By transition-state theory, at kT/h over the highest in free energy of the top and the two sides, with no tunnelling, diffusion or count of equivalent paths. Where two fragments meet, a constant is per site, and is to be multiplied by both coverages. The adsorbate's atoms vibrate harmonically on a rigid slab, with imaginary modes and those under 50 cm⁻¹ raised to that, which understates the entropy of what is loosely bound.", "°C": [200, 300, 400], "forward": {"rev-vdW-DF2_zero_point_change_to_the_top_eV": 0.01, "rev-vdW-DF2_prefactor_over_the_top_at_300_°C_per_s": "1.3e+13", "log10_rate_constant_per_s": {"rev-vdW-DF2": [10.3, 10.8, 11.2], "r²SCAN+rVV10": [9.4, 10.1, 10.6], "optB88-vdW": [10.4, 10.9, 11.3], "RPBE": [11.6, 11.9, 12.1], "range": [2.2, 1.8, 1.5], "range_without_RPBE": [1.0, 0.8, 0.7]}}, "backward": {"rev-vdW-DF2_zero_point_change_to_the_top_eV": 0.01, "rev-vdW-DF2_prefactor_over_the_top_at_300_°C_per_s": "3.3e+12", "log10_rate_constant_per_s": {"rev-vdW-DF2": [-7.4, -4.0, -1.5], "r²SCAN+rVV10": [-9.4, -5.6, -2.9], "optB88-vdW": [-6.7, -3.3, -0.9], "RPBE": [-6.0, -2.8, -0.5], "range": [3.4, 2.8, 2.4], "range_without_RPBE": [2.7, 2.3, 2.0]}}, "from_the_gas": {"about": "Of an ideal gas that is trapped at every collision, and then either leaves or takes this step, on 15 sites a nm².", "collisions_per_site_and_s_at_10_Pa": [3600.0, 3300.0, 3000.0], "log10_chance_per_collision": {"rev-vdW-DF2": [0.0, 0.0, 0.0], "r²SCAN+rVV10": [0.0, 0.0, 0.0], "optB88-vdW": [0.0, 0.0, 0.0], "RPBE": [-5.2, -5.5, -5.7], "range": [5.2, 5.5, 5.7], "range_without_RPBE": [0.0, 0.0, 0.0]}}}, "in_rev-vdW-DF2": {"apart": {"SiI3OC(CH3)(CHC(CH3)(O))*": "C to 1 Co (×2); O to 1 Si; I to 1 Co (×2)", "SiI2OC(CH3)(CHC(CH3)(O))*": "C to 1 Co (×2); O to 1 Si; Si to 1 Co; I to 1 Co and 1 Si", "I*": "I to 1 Co and 1 Si"}, "along_the_path": {"before": {"eV_against_the_top_on_the_structures_mesh": -0.08, "parting_Si15–I17_Å": 2.6, "bonded": "C to 1 Co (×2); O to 1 Si; I to 1 Co (×2)"}, "top": {"eV_against_the_top_on_the_structures_mesh": 0.0, "parting_Si15–I17_Å": 2.85, "bonded": "C to 1 Co (×2); O to 1 Si; I to 1 Co (×2)"}, "after": {"eV_against_the_top_on_the_structures_mesh": -0.45, "parting_Si15–I17_Å": 3.5, "bonded": "C to 1 Co (×2); O to 1 Si; Si to 1 Si; I to 1 Co and 1 Si; I to 1 Co"}}, "at_the_top": {"bonds_to_the_slab_Å": {"C5–Co(s)": [2.06], "O6–Si(s)": [1.71], "C7–Co(s)": [2.18], "I17–Co(s)": [2.51], "I18–Co(s)": [2.58]}, "own_bonds_Å": {"C1–C5": 1.5, "C5–O6": 1.41, "C5–C7": 1.46, "C7–C9": 1.39, "C9–C10": 1.49, "C9–O14": 1.33, "O14–Si15": 1.72, "Si15–I16": 2.51, "Si15–I17": 2.85, "Si15–I18": 2.59}, "bader_charge_e": -0.99, "bader_charges_e": {"C1": 0.04, "C5": 0.38, "O6": -1.29, "C7": -0.09, "C9": 0.6, "C10": -0.0, "O14": -1.36, "Si15": 1.41, "I16": -0.41, "I17": -0.2, "I18": -0.27}, "work_function_eV": {"clean": 4.79, "with_it": 4.6}, "d_band_centre_of_the_bonded_atoms_when_clean_eV": -1.05, "largest_move_of_a_slab_atom_Å": 0.22, "wavenumbers_cm-1": "43i 21 30 32 42 48 55 78 100 111 114 115 124 150 179 193 212 235 278 285 326 341 371 409 476 517 564 612 640 804 861 918 958 985 1001 1009 1093 1192 1255 1323 1343 1349 1397 1409 1409 1423 1497 2846 2908 2952 2958 3037 3038 3063", "structure_Å": "C1 0.00 0.00 2.72; H2 -0.46 0.98 2.91; H3 -0.73 -0.65 2.21; H4 0.26 -0.48 3.68; C5 1.26 0.12 1.90; O6 1.87 -1.13 1.72; C7 2.24 1.17 2.14; H8 3.27 0.83 2.07; C9 2.12 2.43 2.72; C10 3.33 3.20 3.13; H11 3.34 4.18 2.60; H12 3.29 3.42 4.21; H13 4.26 2.67 2.90; O14 0.94 3.01 2.94; Si15 0.53 4.64 3.28; I16 0.62 4.74 5.79; I17 1.43 7.25 2.57; I18 -1.96 4.56 2.61; Co(s) 1.37 1.19 0.14; Si(s) 2.44 -1.14 0.10; Co(s) 1.37 7.31 0.06; Co(s) -1.75 4.23 0.06"}}, "notes": ["SiI3OC(CH3)(CHC(CH3)(O))* is taken as it lands from the gas, with no full bond from its Si to the slab. A form with one may be much lower, and may be the one in which it lands on another face.", "Whatever has over nine atoms other than H is in a wider cell than the rest. Each energy is taken against its own cell's clean slab."], "run_times": ["a search for a fragment's poses with the learned potential PET-MAD (146 atoms): 1,893 s on 16 vCPUs (AMD EPYC).", "a search for a step's saddles with the learned potential PET-MAD (146 atoms): 2,680 s on 16 vCPUs (Intel Xeon).", "rev-vdW-DF2 search for a saddle and its ends in our DFT code, with the learned potential PET-MAD choosing the steps (146 atoms): 2,258 s on 16 vCPUs (Intel Xeon).", "rev-vdW-DF2 relaxation of a slab in our DFT code (128 atoms): 64 s on 16 vCPUs (AMD EPYC).", "rev-vdW-DF2 single point on a slab in our DFT code, with a search for lower electronic states, 3 runs (128 to 146 atoms): 39 to 2,083 s each on 16 vCPUs (AMD EPYC).", "r²SCAN+rVV10 single point on a slab in our DFT code, with a search for lower electronic states, 2 runs (128 to 146 atoms): 226 to 394 s each on 16 vCPUs (AMD EPYC, Intel Xeon).", "optB88-vdW single point on a slab in our DFT code, with a search for lower electronic states, 2 runs (128 to 146 atoms): 64 to 136 s each on 16 vCPUs (AMD EPYC, Intel Xeon).", "RPBE single point on a slab in our DFT code, with a search for lower electronic states, 2 runs (128 to 146 atoms): 42 to 68 s each on 16 vCPUs (AMD EPYC, Intel Xeon).", "searches for saddles and their ends with a learned potential, and not DFT (146 atoms): 39 s on one shared H100.", "rev-vdW-DF2 force constants of an adsorbate by finite differences in our DFT code, 3 runs (146 atoms): 1,616 to 2,109 s each on 16 vCPUs (Intel Xeon)."]}